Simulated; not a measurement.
{"formula": "YScC", "space_group": "C2/m", "property": "plasma frequency and Fermi velocity", "method": {"name": "r²SCAN+rVV10", "program": "The DFT code and BoltzTraP2 26.3.1", "known_error": "In our tests on 28 metals, its plasma frequencies missed the measured ones by 13% in the median and were mostly too high, most of all in the magnets Fe and FeSn, at 1.7 and 2.6 times the measured."}, "notes": ["BoltzTraP2 interpolated the bands from 514 irreducible k-points. The sums over the Fermi surface are at 300 K, without spin–orbit coupling. The plasma frequency is Drude's, unscreened. All electrons are taken to have one mean free path λ, which isn't calculated. Correlations that make electrons heavier are left out.", "These are the figures of the magnetic order that is given, and can change much with that order."], "caution": "The crystal's structure or ground state is in some doubt; see the notes after the results.", "values": {"plasma_frequency_eV": 2.29, "rms_fermi_velocity_1e5_m_per_s": 2.98, "resistivity_times_mean_free_path_1e-16_ohm_m2": 28.7, "lowest_plasma_frequency_eV": 1.39, "highest_plasma_frequency_eV": 2.75, "resistivity_times_mean_free_path_along_best_axis_1e-16_ohm_m2": 19.9, "resistivity_times_mean_free_path_along_worst_axis_1e-16_ohm_m2": 76.3, "spin_polarisation_of_current_percent": 0}, "structure": {"cell": {"a": 11.889, "b": 3.486, "c": 5.985, "beta": 101.7}, "sites": [["Y", "4i", 0.1319, 0, 0.366], ["Sc", "4i", 0.352, 0, 0.1229], ["C", "4i", 0.2466, 0, 0.76]], "relaxed_in": "r²SCAN+rVV10", "starting_structure": "a calculated one from the Alexandria database"}, "ground_state": {"method": "r²SCAN+rVV10", "program": "dft", "energy_above_hull_meV_per_atom": 12, "magnetic_order": "ferromagnetic", "kind_of_order_is_decided_in_this_method": false}, "notes_on_the_results": {"notes": ["The plasma frequency is 2.75 eV at 2° from c, 2.49 along b and 1.39 at 2° from the normal to the bc plane, with a root mean square of 2.29.", "The resistivity times λ is 19.9 × 10⁻¹⁶ Ω m² along c, 24.3 along b and 76.3 normal to the bc plane, with a harmonic mean of 28.7.", "The mean plasma frequency is 1.62 eV for the majority spin and 1.62 eV for the minority spin, which add in squares. In these sums the two spins have 0.21 and 0.25 states per eV and atom, with root-mean-square velocities of 3.10 and 2.87 × 10⁵ m/s. With one relaxation time, the current's spin polarisation is 0%.", "The remaining notes are on the crystal's structure and ground state.", "The magnetic order is undecided, since no order with opposed spins was tried. DFT often gives a metal weak moments that the real one lacks, so this one's may not be real."]}, "run_times": {"this_property": ["r²SCAN+rVV10 single point with band energies, 3 runs (6 atoms, 768 k-points, spin-polarised): from 24 s (bands at 181 k-points) to 29 s (bands at 514 k-points) on 16 vCPUs (AMD EPYC), summing to 77 s.", "BoltzTraP2, band interpolation and Boltzmann transport, 2 runs (6 atoms, 8 bands): 3 s (181 irreducible k-points) and 4 s (514 irreducible k-points) on 4 vCPUs (AMD EPYC).", "Together these used 21 vCPU-minutes."]}}